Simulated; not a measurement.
{"formula": "AgCrZrS4", "space_group": "Imma", "property": "magnetic ground state among collinear orders", "method": {"name": "r²SCAN", "program": "dft", "known_error": "On insulators without a U in our tests, it told rightly whether a magnet has a net moment or is an antiferromagnet in 124 of 135, missed measured ordered moments by 0.4 μB on average, and gave an order to 9 of 22 that really have none. Its competing phases and elements may have used any of our builds. Put on one zero, their energies agreed within 0.13 meV per atom in nine of ten, but about one magnetic run in fifty ended in another state."}, "notes": ["The moments are spins alone, and a site's is that within a sphere whose radius is about 0.4 of its atom's shortest bond.", "A label such as S1 counts that element's sites, in the structure's order."], "caution": "Some of these results are doubtful; see the notes after them.", "values": {"magnetic_order": "antiferromagnetic", "kind_of_order_is_decided_in_this_method": true, "net_moment_μB_per_formula_unit": 0.0, "site_moments_μB": {"Cr": [2.78, -2.78], "S1": [0.04, -0.04]}, "list_of_orders": [{"order": "the ground state's order (spins opposed in none of the Cr–Cr pairs at 3.68 Å and all at 6.42 Å)", "energy_meV_per_magnetic_atom": -8.5}, {"order": "spins opposed in none of the Cr–Cr pairs at 3.68 Å and half at 6.42 Å", "energy_meV_per_magnetic_atom": -4.6}, {"order": "parallel spins", "energy_meV_per_magnetic_atom": 0}, {"order": "spins opposed in half of the Cr–Cr pairs at 3.68 Å and half at 6.42 Å", "energy_meV_per_magnetic_atom": 3.2}, {"order": "spins opposed in all of the Cr–Cr pairs at 3.68 Å and none at 6.42 Å", "energy_meV_per_magnetic_atom": 14.7}]}, "structure": {"cell": {"a": 7.368, "b": 7.526, "c": 10.385}, "sites": [["Ag", "4e", 0, 0.25, 0.6387], ["Cr", "4c", 0.25, 0.25, 0.25], ["Zr", "4a", 0, 0, 0], ["S", "8h", 0, 0.0365, 0.2457], ["S", "8i", 0.2371, 0.25, 0.0137]], "relaxed_in": "r²SCAN", "starting_structure": "a calculated one from the Materials Project"}, "ground_state": {"method": "r²SCAN", "program": "dft", "energy_above_hull_meV_per_atom": 6}, "notes_on_the_results": {"notes": ["By their coarse meshes of k-points, the list's energies can be several meV off.", "The crystal's relaxation began in space group Ima2 with 14 atoms in the primitive cell, and ended within 0.03 Å of the higher symmetry of space group Imma.", "Learned potentials relaxed some other structures of this formula and put them higher, and DFT didn't calculate them, so one may still be lower.", "Spins are parallel out to 3.68 Å, and opposed in all of the Cr–Cr pairs at 6.41 Å and in none at 7.37 Å. The spins form alternating (001) layers, 5.2 Å apart.", "This is the lowest state found from nine collinear starts. The list's distances and energies, per Cr, are from rougher runs with fewer k-points, on the structure relaxed from parallel spins. With the two compared states relaxed and with the full k-points, this state lies 8.5 meV per Cr below parallel spins. The list leaves out further states, from +17.4 up.", "Without a U, the gap in r²SCAN of a compound with moments on an open d shell can be several times too narrow."]}}